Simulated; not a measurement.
{"formula": "BaLaO2I", "space_group": "P2_1/m", "property": "Bader charges", "method": {"name": "r²SCAN+rVV10, with Bader's analysis of the density", "program": "our DFT code", "known_error": "In our tests on over 100 crystals, our DFT code's and VASP's mean charges of an element differed by 0.01 e in the median, and by about 0.3 e at most, in perchlorates, where our DFT code's match a calculation with all the electrons."}, "notes": ["A Bader charge is not an oxidation state: in a salt it's usually smaller, and in an alloy it also counts how the atoms share the space.", "Our own script averages the atoms' charges, and gives any maximum of the density on a bond between two like atoms of a non-metal or metalloid to those atoms.", "The values leave out spin–orbit coupling.", "The remaining notes are on the crystal's structure and ground state.", "The gap in r²SCAN+rVV10 is typically 20 to 30% too narrow, by our tests."], "values": {"mean_charges_e": {"Ba": 1.51, "La": 2.02, "O": -1.37, "I": -0.78}, "mean_basin_volumes_Å3": {"Ba": 27.5, "La": 22.0, "O": 17.0, "I": 53.9}}, "structure": {"cell": {"a": 7.596, "b": 4.4, "c": 8.581, "beta": 106.55}, "sites": [["Ba", "2e", 0.1713, 0.25, 0.4231], ["La", "2e", 0.1427, 0.25, 0.9078], ["O", "2e", 0.9801, 0.25, 0.1028], ["O", "2e", 0.9992, 0.25, 0.644], ["I", "2e", 0.5486, 0.25, 0.2387]], "relaxed_in": "r²SCAN+rVV10", "starting_structure": "a calculated one from the Alexandria database"}, "ground_state": {"method": "r²SCAN+rVV10", "program": "our DFT code", "energy_above_hull_meV_per_atom": 39, "magnetic_order": "none"}, "run_times": {"this_property": ["Our DFT code, r²SCAN+rVV10 single point with Bader charges (10 atoms, 140 k-points): 10 s on 16 vCPUs (Intel Xeon)."]}}